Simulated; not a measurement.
{"formula": "CaSn3I8", "space_group": "R-3m", "property": "orbital make-up of the electronic states", "method": {"name": "r²SCAN+rVV10, with Löwdin's projections of the states", "program": "our DFT code", "known_error": "In our tests on 61 crystals, our DFT code and VASP agreed within 0.05 eV on a centre and 1 point on a share nine times in ten, but another choice of orbitals often changes a share by 10 to 60% of itself, and typically moves a centre by 0.1 eV, or by 0.3 for an early metal's d and 0.7 for a metal's p."}, "notes": ["Our DFT code projects the states on free atoms' orbitals, made orthogonal by Löwdin's method, and our own script averages over energy, so counts and shares are approximate.", "A shell's centre is the mean energy of the middle 80% of its filled states, over all its element's atoms, and its marks are the means around their 10% and 90% points. Its count includes its share of the bonds, so a formally empty shell has one too.", "Energies are from the valence-band top, and states are counted down to −17 eV. A shell may have gaps between its marks, so its centre is a mean and needn't be a level. Weight in a distant band can pull a mark far out, and the centre too.", "The shares of the highest filled and the lowest empty state are means over any states that are degenerate with them. Those within 0.3 eV can differ, since a flatter band nearby can outweigh that state.", "The rest of the states lies in shells that aren't named, such as most elements' outer s, or in no orbital, as between the atoms. Most metals' empty p shells aren't projected on, so their neighbours' counts and shares take in part of that weight.", "The empty d shell of Ca is projected on for the shares, and not for the counts.", "The d shell of Ca is wide enough to take in part of the neighbours' states, so its weight in the filled states can be too high.", "These states are calculated without spin–orbit coupling, which would split I 5p and Sn 5p.", "The remaining notes are on the crystal's structure and ground state.", "The gap of a halide in r²SCAN+rVV10 is typically 25 to 35% too narrow, by our tests.", "With spin–orbit coupling a gap in r²SCAN+rVV10 is usually too narrow, so it needn't be nearer the real one than the gap without."], "values": {"filled_shells": {"Sn 5s": {"electrons_per_atom": 2.0, "centre_eV": -5.42, "lower_mark_eV": -7.6, "upper_mark_eV": -0.4}, "Sn 5p": {"electrons_per_atom": 1.7, "centre_eV": null, "lower_mark_eV": null, "upper_mark_eV": -2.0}, "I 5p": {"electrons_per_atom": 5.3, "centre_eV": -2.18, "lower_mark_eV": -3.7, "upper_mark_eV": -0.9}}, "shares_within_0.3_eV_of_the_valence_band_top_percent": {"I 5p": 74, "Sn 5s": 24, "Sn 5p": 1, "the rest": 1}, "shares_within_0.3_eV_of_the_conduction_band_bottom_percent": {"Sn 5p": 77, "I 5p": 9, "the rest": 14}, "shares_of_the_highest_filled_state_percent": {"I 5p": 73, "Sn 5s": 24, "Sn 5p": 1, "the rest": 3}, "shares_of_the_lowest_empty_state_percent": {"Sn 5p": 80, "I 5p": 4, "the rest": 16}}, "structure": {"cell": {"a": 4.474, "c": 84.3}, "sites": [["Ca", "3a", 0, 0, 0], ["Sn", "3b", 0, 0, 0.5], ["Sn", "6c", 0, 0, 0.4166], ["I", "6c", 0, 0, 0.0612], ["I", "6c", 0, 0, 0.1446], ["I", "6c", 0, 0, 0.2279], ["I", "6c", 0, 0, 0.3123]], "relaxed_in": "r²SCAN+rVV10", "starting_structure": "a calculated one, made by putting other elements into a structure from the Materials Project or the Crystallography Open Database and relaxing it with the learned potential PET-OMat"}, "ground_state": {"method": "r²SCAN+rVV10", "program": "our DFT code", "energy_above_hull_meV_per_atom": 1, "magnetic_order": "none"}, "notes_on_the_results": {"notes": ["Part of Sn 5p lies far down, among the s bands, which pull its lower mark down to −11.3 eV, and can pull its centre too, which comes out at −3.70 eV, so neither is given as a value."]}, "run_times": {"this_property": ["Our DFT code, r²SCAN+rVV10 single point with density of states, 2 runs (12 atoms, 7×7×7 k-mesh, 14×14×14 k-mesh for the density of states): 2.1 to 3.6 min each on 16 vCPUs (Intel Xeon).", "Of these, the runs added for the analysis of the shells (methods run: r²SCAN+rVV10) used 57 vCPU-minutes.", "Of these, the runs added for the analysis of the band edges (methods run: r²SCAN+rVV10) used 33 vCPU-minutes.", "A calculation may also rest on runs that weren't added for it."]}}